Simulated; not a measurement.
{"formula": "Zn2PaI8", "space_group": "C2/m", "property": "refractive index and optical absorption", "method": {"name": "r²SCAN+rVV10 by independent particles, moved to HSE06's gap, without excitons, local fields, phonons or spin–orbit coupling", "program": "dft", "known_error": "We have no test on magnets, and in our tests on 54 other crystals with direct gaps over 1.2 eV, it missed the refractive index measured below the gap by 3% on average."}, "notes": ["Spin–orbit coupling, which is left out, splits a partly filled f shell, and may change the gap and this spectrum markedly.", "The onsets share the error of HSE06's gap. We have no test on such magnets, and in our tests on four magnetic dioxides of actinides HSE06 missed the measured gap by 0.3 eV on average.", "The remaining notes are on the crystal's structure and ground state.", "Few compounds of Pa have been made, so a missing competing phase is likelier than usual.", "A partly filled 5f shell has several states in r²SCAN, and a calculation can end in one that is up to 0.1 eV per atom above the lowest, with another gap and another ranking of the magnetic orders.", "r²SCAN puts the filled 5f levels of protactinium too high and the empty ones too low, so the real gap may be much wider than r²SCAN's, as it was by 1.5 to 2 eV in our tests of three dioxides.", "With spin–orbit coupling a gap in r²SCAN+rVV10 is usually too narrow, so it needn't be nearer the real one than the gap without.", "r²SCAN+rVV10 can choose the wrong magnetic order, or give one to a crystal that really has none."], "caution": "Some of these results are doubtful; see the notes after them.", "values": {"refractive_index_at_long_wavelengths": 1.83, "electronic_permittivity": 3.37, "refractive_index_at_589_nm": 1.88, "refractive_index_at_589_nm_by_polarisation": {"along b": 1.85, "nearly perpendicular to the ab plane": 1.88, "at 3° from a": 1.91}, "birefringence_at_long_wavelengths": 0.052, "birefringence_at_589_nm": 0.06, "abbe_number": 27, "onset_of_direct_absorption_at_1_per_μm_eV": 3.99, "onset_above_band_gap_eV": 0.82, "onset_of_direct_absorption_at_10_per_μm_eV": 5.15, "direct_absorption_at_589_nm_per_μm": 0, "efficiency_of_an_ideal_solar_cell_0.5_μm_thick_by_direct_absorption_percent": 0.0}, "structure": {"cell": {"a": 9.568, "b": 11.45, "c": 10.565, "beta": 113.45}, "sites": [["Zn", "4i", 0.0272, 0, 0.3558], ["Pa", "2a", 0, 0, 0], ["I", "4i", 0.2302, 0, 0.6101], ["I", "4i", 0.3256, 0, 0.0515], ["I", "8j", 0.0565, 0.1875, 0.2257]], "relaxed_in": "r²SCAN+rVV10", "starting_structure": "a calculated one from the Alexandria database"}, "ground_state": {"method": "r²SCAN+rVV10", "program": "dft", "energy_above_hull_meV_per_atom": 56, "magnetic_order": "antiferromagnetic", "kind_of_order_is_decided_in_this_method": false}, "notes_on_the_results": {"notes": ["Every transition is moved up by 2.08 eV, which makes the least direct gap 3.18 eV, as in HSE06. That is also its band gap.", "The transition across r²SCAN+rVV10's least direct gap is forbidden or nearly so: its Kane energy 2|p|²/m is under 0.01 eV. No transition at that point up to 3.0 eV higher has a mean Kane energy of 1 eV.", "Direct absorption that is under 1 per μm, but can still matter in a thick piece, begins at the least direct gap of 3.18 eV.", "Some polarisation reaches 1 per μm at 3.92 eV, but from 4.15 to 4.31 eV none does, and only at 4.55 eV do they all. The first polarisation lies at 11° from a and the last along a, 12° apart. In between, the strongest absorption falls back to 0.10 per μm, at 4.18 eV.", "Up to 10 eV, the mean ε₂, smoothed by 0.1 eV, has peaks of 4.2 at 6.7 eV and 5.8 at 9.4 eV.", "Sunlight (AM1.5G) offers 1.1 mA/cm² above the band gap of 3.18 eV, of which a film 500 nm thick on a mirror, with no reflection at its front, absorbs 0.0. With only the radiative loss of a perfect absorber with that gap, a film's efficiency would be 0.0%. That is as uncertain as the absorption near the edge.", "The shift exceeds the gap that it corrects, so the strength of the absorption near the edge is uncertain. Where that absorption is strong, the index is uncertain too, even at long wavelengths. In a magnet one shift for all transitions is crude, and those within an ion's own shell, which colour many such crystals, are missing. Local fields would lower the index and the absorption most for light polarised perpendicular to its chains. With Pa, spin–orbit coupling could lower the edge by anything from almost nothing to about 1.2 eV, and no value from this spectrum is corrected for that. If p, d or f levels of Pa and I form a band edge, spin–orbit coupling mixes them, which can brighten a weak or forbidden transition, though not one that parity forbids, and can shrink the spread between polarisations. r²SCAN+rVV10 misplaces the f levels of Pa, so the transitions from or to them are unreliable.", "A weaker band lies below the main absorption, and the onset at 1 per μm may be either's.", "The remaining notes are on the crystal's structure and ground state.", "The ground state's moments on protactinium are the spins alone, without the orbital moments that spin–orbit coupling brings. The real moments on protactinium, and their order, may be quite different, or they may vanish.", "The magnetic order is undecided, since the lowest states are too close to rank with confidence. The spins lie 7.5 Å or more apart and hardly couple, so they would be paramagnetic at all but the lowest temperatures.", "The ground state's band edges weren't searched for again with spin–orbit coupling, so its gap with that may be too wide."]}, "run_times": {"this_property": ["HSE06 single point with band energies, 2 runs (22 atoms, 6 k-points, bands at 7 k-points, spin-polarised): 13 to 16 min each on 32 vCPUs (AMD EPYC).", "PBEsol+U single point, 2 runs (22 atoms, 4 k-points, spin-polarised): 25 to 40 s each on 4 vCPUs (AMD EPYC).", "PBEsol+U search for the lowest filling of the orbitals (22 atoms, 4 k-points, spin-polarised, light settings): 2.8 min on 4 vCPUs (AMD EPYC).", "r²SCAN+rVV10 single point with independent-particle optics, 2 runs (22 atoms, 48 k-points, spin-polarised): 9.3 min (1 k-point for the optics, 66 empty bands) and 2.0 h (196 empty bands, k·p interpolation between the k-points) on 16 vCPUs (Intel Xeon).", "Together these used 50 vCPU-hours."]}}